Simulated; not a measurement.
{"series": "Ions by the loss of H from sulfides and their oxides, in the gas", "what_changes": "the molecule", "about": "These values are gathered from the members' own records, and the series may have further members that aren't given here. A pair of members is compared in the methods that have both. The methods disagree on it if two put it in opposite orders, each by more than any stated margin, and it's otherwise too close to tell if one is within that margin. Signs are counted likewise. A percentage is null where the mean size is within the margin. Agreement between methods doesn't show that they're right.", "quantities": [{"quantity": "the threshold at 0 K of dissociative attachment, with the electron on what is lost, in eV", "methods_and_checks": ["A threshold is the least energy that an electron has to bring for the parts at rest, with no barrier or resonance calculated, and a negative one means that the step gives out energy. Single points in PySCF, in a triple-zeta basis with diffuse functions (quadruple zeta for CCSD(T)), on ωB97X-D3(BJ) structures, with a shared spin–orbit shift and, unless the value is vertical, zero-point energy. A member may never have been made. Each ion has the lowest form that any start reached. Other isomers weren't searched for, and may lie lower. Thresholds of attachment aren't checked against measurements."], "members": [{"member": "e⁻ + H2S → SH + H⁻", "ωB97M-V": 3.1, "PBE0-D3(BJ)": 3.17, "r²SCAN-D4": 3.09, "B2GP-PLYP-D3(BJ)": 3.22, "CCSD(T)": 3.12}, {"member": "e⁻ + H2S2 → HSS + H⁻", "ωB97M-V": 2.35, "PBE0-D3(BJ)": 2.38, "r²SCAN-D4": 2.25, "B2GP-PLYP-D3(BJ)": 2.48, "CCSD(T)": 2.38}, {"member": "e⁻ + Me2S → CH3SCH2 + H⁻", "ωB97M-V": 3.19, "PBE0-D3(BJ)": 3.22, "r²SCAN-D4": 3.06, "B2GP-PLYP-D3(BJ)": 3.37, "CCSD(T)": 3.25}, {"member": "e⁻ + Me2S2 → CH3SSCH2 + H⁻", "ωB97M-V": 3.27, "PBE0-D3(BJ)": 3.31, "r²SCAN-D4": 3.15, "B2GP-PLYP-D3(BJ)": 3.46, "CCSD(T)": 3.33}, {"member": "e⁻ + Et2S → CH3CH2SCH2CH2 + H⁻", "ωB97M-V": 3.49, "PBE0-D3(BJ)": 3.51, "r²SCAN-D4": 3.34, "B2GP-PLYP-D3(BJ)": 3.65, "CCSD(T)": 3.53}, {"member": "e⁻ + Et2S → CH3CHSCH2CH3 + H⁻", "ωB97M-V": 3.13, "PBE0-D3(BJ)": 3.14, "r²SCAN-D4": 2.97, "B2GP-PLYP-D3(BJ)": 3.31, "CCSD(T)": 3.19}, {"member": "e⁻ + Et2S2 → CH3CH2SSCH2CH2 + H⁻", "ωB97M-V": 3.49, "PBE0-D3(BJ)": 3.52, "r²SCAN-D4": 3.34, "B2GP-PLYP-D3(BJ)": 3.66, "CCSD(T)": 3.54}, {"member": "e⁻ + Et2S2 → CH3CHSSCH2CH3 + H⁻", "ωB97M-V": 3.21, "PBE0-D3(BJ)": 3.22, "r²SCAN-D4": 3.05, "B2GP-PLYP-D3(BJ)": 3.4, "CCSD(T)": 3.27}, {"member": "e⁻ + Me2SO → CH3S(O)CH2 + H⁻", "ωB97M-V": 3.56, "PBE0-D3(BJ)": 3.57, "r²SCAN-D4": 3.4, "B2GP-PLYP-D3(BJ)": 3.74, "CCSD(T)": 3.6}, {"member": "e⁻ + Me2SO2 → CH3SO2CH2 + H⁻", "ωB97M-V": 3.69, "PBE0-D3(BJ)": 3.71, "r²SCAN-D4": 3.53, "B2GP-PLYP-D3(BJ)": 3.86, "CCSD(T)": 3.72}], "agreement": {"margin": 0.05, "all methods": {"on_each_member's_sign": {"agree": 10, "disagree": 0}, "on_each_pair's_order": {"agree": 39, "disagree": 1, "too_close_to_tell": 5}}, "PBE0-D3(BJ) against ωB97M-V": {"on_each_member's_sign": {"agree": 10, "disagree": 0}, "on_each_pair's_order": {"agree": 39, "disagree": 0, "too_close_to_tell": 6}, "mean_difference": 0.027, "mean_absolute_difference_as_percent_of_the_mean_size": 0.8, "mean_absolute_difference_in_changes_between_members_as_percent_of_their_mean_size": 4.9}, "r²SCAN-D4 against ωB97M-V": {"on_each_member's_sign": {"agree": 10, "disagree": 0}, "on_each_pair's_order": {"agree": 40, "disagree": 0, "too_close_to_tell": 5}, "mean_difference": -0.13, "mean_absolute_difference_as_percent_of_the_mean_size": 4.0, "mean_absolute_difference_in_changes_between_members_as_percent_of_their_mean_size": 11.4}, "B2GP-PLYP-D3(BJ) against ωB97M-V": {"on_each_member's_sign": {"agree": 10, "disagree": 0}, "on_each_pair's_order": {"agree": 42, "disagree": 0, "too_close_to_tell": 3}, "mean_difference": 0.167, "mean_absolute_difference_as_percent_of_the_mean_size": 5.1, "mean_absolute_difference_in_changes_between_members_as_percent_of_their_mean_size": 6.6}, "CCSD(T) against ωB97M-V": {"on_each_member's_sign": {"agree": 10, "disagree": 0}, "on_each_pair's_order": {"agree": 42, "disagree": 0, "too_close_to_tell": 3}, "mean_difference": 0.045, "mean_absolute_difference_as_percent_of_the_mean_size": 1.4, "mean_absolute_difference_in_changes_between_members_as_percent_of_their_mean_size": 4.4}}}, {"quantity": "the threshold at 0 K of dissociative ionisation, in eV", "methods_and_checks": ["A threshold is the least energy that an electron has to bring for the parts at rest, with no barrier or resonance calculated, and a negative one means that the step gives out energy. Single points in PySCF, in a triple-zeta basis with diffuse functions (quadruple zeta for CCSD(T)), on ωB97X-D3(BJ) structures, with a shared spin–orbit shift and, unless the value is vertical, zero-point energy. A member may never have been made. Each ion has the lowest form that any start reached. Other isomers weren't searched for, and may lie lower. The check that follows covers only the members that are marked as within it. On 16 measured thresholds of dissociative ionisation (of halomethanes, three hydrides and three carbonyls), ωB97M-V is off by a mean of 0.25 eV (2.1%), which passes the limit of 3% that was set beforehand, as do its trends."], "members": [{"member": "e⁻ + H2S → SH⁺ + H + 2 e⁻", "ωB97M-V": 14.25, "PBE0-D3(BJ)": 14.11, "r²SCAN-D4": 14.14, "B2GP-PLYP-D3(BJ)": 14.02, "CCSD(T)": 14.19}, {"member": "e⁻ + Me2S → CH3SCH2⁺ + H + 2 e⁻", "ωB97M-V": 10.91, "PBE0-D3(BJ)": 10.9, "r²SCAN-D4": 10.86, "B2GP-PLYP-D3(BJ)": 10.83, "CCSD(T)": 10.93}, {"member": "e⁻ + Me2S2 → CH3SSCH2⁺ (rearranged) + H + 2 e⁻", "note": "CH3SSCH2⁺ has 1 new C–S contact at a bonding distance (1.79 Å). So this value isn't comparable with an intact ion's.", "ωB97M-V": 10.8, "PBE0-D3(BJ)": 10.7, "r²SCAN-D4": 10.74, "B2GP-PLYP-D3(BJ)": 10.76, "CCSD(T)": 10.85}, {"member": "e⁻ + Et2S → CH3CH2SCH2CH2⁺ (rearranged) + H + 2 e⁻", "note": "CH3CH2SCH2CH2⁺ has 1 stretched or broken C–H bond (2.10 Å) and 1 new C–H contact at a bonding distance (1.10 Å). So this value isn't comparable with an intact ion's.", "ωB97M-V": 10.18, "PBE0-D3(BJ)": 10.11, "r²SCAN-D4": 10.05, "B2GP-PLYP-D3(BJ)": 10.1, "CCSD(T)": 10.25}, {"member": "e⁻ + Et2S → CH3CHSCH2CH3⁺ + H + 2 e⁻", "ωB97M-V": 10.18, "PBE0-D3(BJ)": 10.11, "r²SCAN-D4": 10.05, "B2GP-PLYP-D3(BJ)": 10.1, "CCSD(T)": 10.25}, {"member": "e⁻ + Et2S2 → CH3CH2SSCH2CH2⁺ (rearranged) + H + 2 e⁻", "note": "CH3CH2SSCH2CH2⁺ has 1 stretched or broken C–H bond (2.11 Å) and 1 new C–H contact at a bonding distance (1.10 Å). So this value isn't comparable with an intact ion's.", "ωB97M-V": 10.46, "PBE0-D3(BJ)": 10.35, "r²SCAN-D4": 10.26, "B2GP-PLYP-D3(BJ)": 10.36, "CCSD(T)": 10.5}, {"member": "e⁻ + Et2S2 → CH3CHSSCH2CH3⁺ + H + 2 e⁻", "ωB97M-V": 10.41, "PBE0-D3(BJ)": 10.29, "r²SCAN-D4": 10.19, "B2GP-PLYP-D3(BJ)": 10.3, "CCSD(T)": 10.44}, {"member": "e⁻ + Me2SO → CH3S(O)CH2⁺ (rearranged) + H + 2 e⁻", "note": "CH3S(O)CH2⁺ has 1 stretched or broken S–C bond (2.59 Å) and 1 new C–C contact at a bonding distance (1.56 Å). So this value isn't comparable with an intact ion's.", "ωB97M-V": 11.49, "PBE0-D3(BJ)": 11.53, "r²SCAN-D4": 11.53, "B2GP-PLYP-D3(BJ)": 11.46, "CCSD(T)": 11.53}, {"member": "e⁻ + Me2SO2 → CH3SO2CH2⁺ (rearranged) + H + 2 e⁻", "note": "CH3SO2CH2⁺ has 1 stretched or broken S–C bond (2.76 Å) and 1 new C–C contact at a bonding distance (1.52 Å). So this value isn't comparable with an intact ion's.", "ωB97M-V": 11.92, "PBE0-D3(BJ)": 11.9, "r²SCAN-D4": 11.83, "B2GP-PLYP-D3(BJ)": 11.84, "CCSD(T)": 11.96}], "agreement": {"margin": 0.05, "all methods": {"on_each_member's_sign": {"agree": 9, "disagree": 0}, "on_each_pair's_order": {"agree": 34, "disagree": 0, "too_close_to_tell": 2}}, "PBE0-D3(BJ) against ωB97M-V": {"on_each_member's_sign": {"agree": 9, "disagree": 0}, "on_each_pair's_order": {"agree": 34, "disagree": 0, "too_close_to_tell": 2}, "mean_difference": -0.0667, "mean_absolute_difference_as_percent_of_the_mean_size": 0.7, "mean_absolute_difference_in_changes_between_members_as_percent_of_their_mean_size": 5.2}, "r²SCAN-D4 against ωB97M-V": {"on_each_member's_sign": {"agree": 9, "disagree": 0}, "on_each_pair's_order": {"agree": 34, "disagree": 0, "too_close_to_tell": 2}, "mean_difference": -0.106, "mean_absolute_difference_as_percent_of_the_mean_size": 1.0, "mean_absolute_difference_in_changes_between_members_as_percent_of_their_mean_size": 6.9}, "B2GP-PLYP-D3(BJ) against ωB97M-V": {"on_each_member's_sign": {"agree": 9, "disagree": 0}, "on_each_pair's_order": {"agree": 34, "disagree": 0, "too_close_to_tell": 2}, "mean_difference": -0.0922, "mean_absolute_difference_as_percent_of_the_mean_size": 0.8, "mean_absolute_difference_in_changes_between_members_as_percent_of_their_mean_size": 4.4}, "CCSD(T) against ωB97M-V": {"on_each_member's_sign": {"agree": 9, "disagree": 0}, "on_each_pair's_order": {"agree": 34, "disagree": 0, "too_close_to_tell": 2}, "mean_difference": 0.0333, "mean_absolute_difference_as_percent_of_the_mean_size": 0.4, "mean_absolute_difference_in_changes_between_members_as_percent_of_their_mean_size": 2.9}}}, {"quantity": "the threshold at 0 K of dissociative attachment, with the electron on what remains, in eV", "methods_and_checks": ["A threshold is the least energy that an electron has to bring for the parts at rest, with no barrier or resonance calculated, and a negative one means that the step gives out energy. Single points in PySCF, in a triple-zeta basis with diffuse functions (quadruple zeta for CCSD(T)), on ωB97X-D3(BJ) structures, with a shared spin–orbit shift and, unless the value is vertical, zero-point energy. A member may never have been made. Each ion has the lowest form that any start reached. Other isomers weren't searched for, and may lie lower. Thresholds of attachment aren't checked against measurements."], "members": [{"member": "e⁻ + H2S → SH⁻ + H", "ωB97M-V": 1.59, "PBE0-D3(BJ)": 1.56, "r²SCAN-D4": 1.56, "B2GP-PLYP-D3(BJ)": 1.55, "CCSD(T)": 1.59}, {"member": "e⁻ + Me2S → CH3SCH2⁻ (rearranged) + H", "note": "CH3SCH2⁻ has 1 stretched or broken S–C bond (2.80 Å) and 1 new C–C contact at a bonding distance (1.53 Å). So this value isn't comparable with an intact ion's.", "ωB97M-V": 1.71, "PBE0-D3(BJ)": 1.7, "r²SCAN-D4": 1.7, "B2GP-PLYP-D3(BJ)": 1.67, "CCSD(T)": 1.68}, {"member": "e⁻ + Me2S2 → CH3SSCH2⁻ + H", "ωB97M-V": 2.58, "PBE0-D3(BJ)": 2.44, "r²SCAN-D4": 2.31, "B2GP-PLYP-D3(BJ)": 2.41, "CCSD(T)": 2.44}, {"member": "e⁻ + Et2S → CH3CH2SCH2CH2⁻ (as loosely held pieces) + H", "note": "CH3CH2SCH2CH2⁻ has 1 stretched or broken C–S bond (3.66 Å). Without the long bond, its pieces are C2H4 (Hirshfeld charge -0.11) and C2H5S (Hirshfeld charge -0.89). So this value isn't comparable with an intact ion's.", "ωB97M-V": 2.51, "PBE0-D3(BJ)": 2.62, "r²SCAN-D4": 2.53, "B2GP-PLYP-D3(BJ)": 2.47, "CCSD(T)": 2.43}, {"member": "e⁻ + Et2S → CH3CHSCH2CH3⁻ + H", "ωB97M-V": 3.44, "PBE0-D3(BJ)": 3.37, "r²SCAN-D4": 3.31, "B2GP-PLYP-D3(BJ)": 3.41, "CCSD(T)": 3.41}, {"member": "e⁻ + Et2S2 → CH3CH2SSCH2CH2⁻ (as loosely held pieces) + H", "note": "CH3CH2SSCH2CH2⁻ has 1 stretched or broken C–S bond (3.79 Å). Without the long bond, its pieces are C2H4 (Hirshfeld charge -0.12) and C2H5S2 (Hirshfeld charge -0.88). So this value isn't comparable with an intact ion's.", "ωB97M-V": 2.09, "PBE0-D3(BJ)": 2.2, "r²SCAN-D4": 2.13, "B2GP-PLYP-D3(BJ)": 2.05, "CCSD(T)": 2.0}, {"member": "e⁻ + Et2S2 → CH3CHSSCH2CH3⁻ + H", "ωB97M-V": 2.49, "PBE0-D3(BJ)": 2.37, "r²SCAN-D4": 2.21, "B2GP-PLYP-D3(BJ)": 2.3, "CCSD(T)": 2.34}, {"member": "e⁻ + Me2SO → CH3S(O)CH2⁻ + H", "ωB97M-V": 2.67, "PBE0-D3(BJ)": 2.66, "r²SCAN-D4": 2.64, "B2GP-PLYP-D3(BJ)": 2.65, "CCSD(T)": 2.64}, {"member": "e⁻ + Me2SO2 → CH3SO2CH2⁻ + H", "ωB97M-V": 2.29, "PBE0-D3(BJ)": 2.31, "r²SCAN-D4": 2.31, "B2GP-PLYP-D3(BJ)": 2.3, "CCSD(T)": 2.3}], "agreement": {"margin": 0.05, "all methods": {"on_each_member's_sign": {"agree": 9, "disagree": 0}, "on_each_pair's_order": {"agree": 31, "disagree": 2, "too_close_to_tell": 3}}, "PBE0-D3(BJ) against ωB97M-V": {"on_each_member's_sign": {"agree": 9, "disagree": 0}, "on_each_pair's_order": {"agree": 33, "disagree": 1, "too_close_to_tell": 2}, "mean_difference": -0.0156, "mean_absolute_difference_as_percent_of_the_mean_size": 2.9, "mean_absolute_difference_in_changes_between_members_as_percent_of_their_mean_size": 16.5}, "r²SCAN-D4 against ωB97M-V": {"on_each_member's_sign": {"agree": 9, "disagree": 0}, "on_each_pair's_order": {"agree": 32, "disagree": 2, "too_close_to_tell": 2}, "mean_difference": -0.0744, "mean_absolute_difference_as_percent_of_the_mean_size": 3.9, "mean_absolute_difference_in_changes_between_members_as_percent_of_their_mean_size": 21.5}, "B2GP-PLYP-D3(BJ) against ωB97M-V": {"on_each_member's_sign": {"agree": 9, "disagree": 0}, "on_each_pair's_order": {"agree": 33, "disagree": 1, "too_close_to_tell": 2}, "mean_difference": -0.0622, "mean_absolute_difference_as_percent_of_the_mean_size": 2.7, "mean_absolute_difference_in_changes_between_members_as_percent_of_their_mean_size": 11.1}, "CCSD(T) against ωB97M-V": {"on_each_member's_sign": {"agree": 9, "disagree": 0}, "on_each_pair's_order": {"agree": 33, "disagree": 0, "too_close_to_tell": 3}, "mean_difference": -0.06, "mean_absolute_difference_as_percent_of_the_mean_size": 2.6, "mean_absolute_difference_in_changes_between_members_as_percent_of_their_mean_size": 10.7}}}]}